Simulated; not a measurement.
{"formula": "PaU3S4", "space_group": "R-3m", "property": "magnetic ground state among collinear orders", "method": {"name": "r²SCAN", "program": "dft", "known_error": "On compounds of Ce, Yb and the actinides in our tests, it told rightly whether a magnet has a net moment or is an antiferromagnet in 29 of 41, and gave moments to 30 of 43 that have no magnetic order. Its competing phases and elements may have used any of our builds. Put on one zero, their energies agreed within 0.13 meV per atom in nine of ten, but about one magnetic run in fifty ended in another state."}, "notes": ["The moments are spins alone, and a site's is that within a sphere whose radius is about 0.4 of its atom's shortest bond.", "A label such as S1 counts that element's sites, in the structure's order.", "The values with spin–orbit coupling rest on a further run, with no atom moved and the spins started along c. All the others leave it out. A small change in an actinide's spin doesn't show that the coupling matters little.", "The polarisation is averaged over about 0.1 eV.", "Few compounds of Pa have been made, so a missing competing phase is likelier than usual.", "A partly filled 5f shell has several states in r²SCAN, and a calculation can end in one that is up to 0.1 eV per atom above the lowest, with another gap and another ranking of the magnetic orders. In our tests, r²SCAN's volumes for metals with moments on uranium, plutonium or americium ran from 6% too small to 15% too large. An order of the 5f electrons can distort a crystal far more here than it really does: in our tests it strained a cubic one by 3.5%.", "The moments on protactinium and uranium are the spins alone, without the orbital moment, which opposes the spin and is usually as large or larger. The real moments on protactinium and uranium, and their order, may be quite different, and in many such metals they vanish.", "DFT can miss strong correlation in the 5f bands of protactinium and uranium, so the real states at the Fermi level may be quite different.", "r²SCAN can give a metal moments that are too large, or that the real one lacks, and can choose the wrong order."], "caution": "Some of these results are doubtful; see the notes after them.", "structure": {"cell": {"a": 7.596, "c": 10.284}, "sites": [["Pa", "3a", 0, 0, 0], ["U", "9e", 0.5, 0, 0], ["S", "3b", 0, 0, 0.5], ["S", "9d", 0.5, 0, 0.5]], "relaxed_in": "r²SCAN", "starting_structure": "a calculated one from the Alexandria database"}, "values": {"magnetic_order": "ferromagnetic", "kind_of_order_is_decided_in_this_method": true, "net_moment_μB_per_formula_unit": 8.8, "magnetisation_T": 0.6, "site_moments_μB": {"Pa": 0.65, "U": 2.22, "S1": -0.04}, "spin_polarisation_at_fermi_level_percent": 20, "with_spin_orbit": {"sizes_of_spin_moments_μB": {"Pa": 0.63, "U": 2.05}, "net_spin_moment_μB_per_formula_unit": 8.38}, "without_it_on_the_same_k_points": {"sizes_of_spin_moments_μB": {"Pa": 0.75, "U": 2.26}, "net_spin_moment_μB_per_formula_unit": 9.21}, "list_of_orders_from_another_structure_or_filling": [{"order": "parallel spins", "energy_meV_per_magnetic_atom": 0}, {"order": "spins opposed in none of the Pa–U pairs at 3.80 Å, none of the U–U pairs at 3.80 Å, all of the Pa–U pairs at 4.07 Å, all of the Pa–Pa pairs at 5.57 Å and all of the U–U pairs at 5.57 Å", "energy_meV_per_magnetic_atom": 14.5}, {"order": "spins opposed in 1/3 of the Pa–U pairs at 3.80 Å, 2/3 of the U–U pairs at 3.80 Å, 2/3 of the Pa–U pairs at 4.07 Å, 2/3 of the Pa–Pa pairs at 5.57 Å and 2/3 of the U–U pairs at 5.57 Å (0.4 μB on Pa)", "energy_meV_per_magnetic_atom": 30}]}, "ground_state": {"method": "r²SCAN", "program": "dft", "energy_above_hull_meV_per_atom": 0}, "notes_on_the_results": {"notes": ["By their coarse meshes of k-points, the list's energies can be several meV off.", "The runs in the list of orders had another structure, spin state or filling of the orbitals than the ground state, so their energies don't measure the coupling of its spins.", "The crystal's relaxation began in space group Pm-3m with 8 atoms in the primitive cell, and didn't keep that symmetry.", "The pairs that S bridges at over 140° are Pa–S–Pa at 5.57 Å (180°); and U–S–U at 5.57 Å (180°).", "This is the lowest state found from 28 collinear starts. The list's distances and energies, per Pa or U atom, are from rougher runs with fewer k-points, on one structure close to the final one. With the two compared states relaxed and with the full k-points, the best other state lies 11.2 meV per Pa or U atom higher. The list leaves out further states, from +33 up.", "The starting structure's symmetry leaves electrons in a partly filled degenerate level, so strains that split it were tried too, and led to this state.", "Parallel spins gain 60 meV per Pa or U atom on leaving the crystal's symmetry, under which the electrons share a degenerate level's orbitals equally. That comes from filling some of those orbitals rather than others, together with the distortion, and mostly from the filling if the atoms hardly move.", "Spin–orbit coupling, which the search of orders leaves out, splits an f shell's levels by itself, so the real crystal may gain nothing by distorting."]}}